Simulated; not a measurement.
{"formula": "CePtSn", "space_group": "Pnma", "property": "magnetic ground state among collinear orders", "method": {"name": "r²SCAN", "program": "dft", "known_error": "On compounds of Ce, Yb and the actinides in our tests, it told rightly whether a magnet has a net moment or is an antiferromagnet in 29 of 41, and gave moments to 30 of 43 that have no magnetic order. Its competing phases and elements may have used any of our builds. Put on one zero, their energies agreed within 0.13 meV per atom in nine of ten, but about one magnetic run in fifty ended in another state."}, "notes": ["The moments are spins alone, and a site's is that within a sphere whose radius is about 0.4 of its atom's shortest bond.", "The values with spin–orbit coupling rest on a further run, with no atom moved and the spins started along c. All the others leave it out. A small change in Ce's spin doesn't show that the coupling matters little.", "r²SCAN leaves the 4f electron of trivalent Ce at the Fermi level, which can make an insulator a metal. A partly filled 4f shell has several states in r²SCAN, and a calculation can end in one that is up to 0.1 eV per atom above the lowest.", "r²SCAN can give a metal moments that are too large, or that the real one lacks, and can choose the wrong order.", "The moment on Ce is the spin alone, without the orbital moment, which opposes the spin and is usually larger."], "caution": "Some of these results are doubtful; see the notes after them.", "structure": {"cell": {"a": 7.489, "b": 4.658, "c": 8.039}, "sites": [["Ce", "4c", 0.0131, 0.25, 0.1977], ["Pt", "4c", 0.2861, 0.25, 0.9112], ["Sn", "4c", 0.1764, 0.25, 0.5842]], "relaxed_in": "r²SCAN", "starting_structure": "a measured one from the Crystallography Open Database"}, "values": {"magnetic_order": "antiferromagnetic", "kind_of_order_is_decided_in_this_method": false, "net_moment_μB_per_formula_unit": 0.0, "site_moments_μB": {"Ce": [0.94, -0.94]}, "with_spin_orbit": {"sizes_of_spin_moments_μB": {"Ce": 0.91}}, "without_it_on_the_same_k_points": {"sizes_of_spin_moments_μB": {"Ce": 0.94}}, "list_of_orders": [{"order": "the ground state's order (spins opposed in none of the Ce–Ce pairs at 3.84 Å, half at 3.94 Å and all at 4.66 Å)", "energy_meV_per_magnetic_atom": -3.5}, {"order": "spins opposed in half of the Ce–Ce pairs at 3.84 Å, half at 3.94 Å and all at 4.66 Å", "energy_meV_per_magnetic_atom": -2.0}, {"order": "spins opposed in half of the Ce–Ce pairs at 3.84 Å, none at 3.94 Å and none at 4.66 Å", "energy_meV_per_magnetic_atom": -1.4}, {"order": "spins opposed in all of the Ce–Ce pairs at 3.84 Å, half at 3.94 Å and all at 4.66 Å", "energy_meV_per_magnetic_atom": -0.6}, {"order": "parallel spins", "energy_meV_per_magnetic_atom": 0}]}, "measured": ["The measured magnetic order is antiferromagnetic, at 2 K, by magnetisation and specific heat, on a single crystal (Khmelevska et al., Journal of Applied Physics, 2001).", "The measured ordered moment of its Ce atoms is 0.84 μB, the root mean square of a modulated moment, at 2 K, by neutron diffraction, on a single crystal (Kadowaki et al., Journal of the Physical Society of Japan, 1993). In Ce the orbital moment opposes the spin and is often the larger, so the measured moment can't be compared with a calculated spin, and any nearness of the two is chance.", "A real order can be non-collinear, or repeat over a longer distance than any of the few arrangements that are calculated.", "An ordered moment that is measured by neutrons includes the orbital part, and in an antiferromagnet is lowered by zero-point fluctuations of the spins, while a calculated one is the spin within a sphere."], "ground_state": {"method": "r²SCAN", "program": "dft", "energy_above_hull_meV_per_atom": 0}, "notes_on_the_results": {"notes": ["By their coarse meshes of k-points, the list's energies can be several meV off.", "The crystal's relaxation began in space group Pna2_1 with 12 atoms in the primitive cell, and ended within 0.03 Å of the higher symmetry of space group Pnma.", "The magnetic order is undecided, since the lowest states are too close to rank with confidence. One of them has a net moment of 1.0 μB per formula unit, and the values are for another. Spins are parallel out to 3.84 Å, and opposed in half of the Ce–Ce pairs at 3.95 Å and in all at 4.66 Å. The spins form (010) layers 2.3 Å apart, two up and two down.", "This is the lowest state found from 12 collinear starts. The list's distances and energies, per Ce, are from rougher runs with fewer k-points, on the structure relaxed from parallel spins. With the two compared states relaxed and with the full k-points, this state lies 3.2 meV per Ce below parallel spins. The list leaves out further states, from +0.1 up."]}}